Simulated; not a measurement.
{"material": "amorphous SiO₂/largely crystalline HfO₂ with an oxide layer of 75% Sc and 25% Ge", "family": "dipole layers between amorphous silica and largely crystalline hafnia", "design": {"dopant": "Ge", "codopant": "Sc", "share": 75}, "added_cations_1e14_per_cm2": {"Ge": 1.81, "Sc": 5.44}, "method": "Learned potentials made this structure. NEP89 quenched the two films, and PET-MAD relaxed them, and then, with every mass set to 25 u, melted the middle of the stack at 5000 K, held it at 3200 K for 4.5 ps, cooled it to 1400 K in 9 ps and then to 100 K, and relaxed it. r²SCAN at 500 eV (PAW, Γ point, dipole correction) then relaxed it for up to 12 steps, towards 0.12 eV/Å. Atoms tagged 0 stayed where the potentials put them, and those tagged 2 moved as one body. The undoped stacks' and crystalline oxides' values were calculated beforehand in the DFT code, with the same PAW files. A threshold shift is the vacuum step of a blank, which is the same stack with a layer of HfO₂, less this stack's.", "check_against_measurements": "This method missed its check: for six elements, differences between mean shifts were 0.32 V off, where 0.25 was allowed and predicting no change gives 0.44. That supports a large change's direction, and not its size. The other quantities are unchecked. No measured shift was compared for Ge. Measured with Sc alone, in other stacks: −0.05 V for a whole film of its oxide, with fixed charge taken out (Adachi et al., ECS Transactions 11(4), 157, 2007).", "limits": "There is no silicon channel, gate metal or fixed charge, and the layer was put at the interface by hand. The potentials have no explicit long-range electrostatics. PET-MAD's energies favour large dipoles more than r²SCAN's do, so it probably exaggerates differences between layers. The slab's free faces can set its gap. The melt's height is fixed by an assumed volume for each oxide, which the added thickness mostly repeats.", "note": "This is one small glass. Its step scatters from glass to glass by 0.6 to 1.2 V, depending on the layer, so only the mean of many is a prediction. A state's shares are as the DFT code divides it among the atoms, and another division would give other shares.", "zero_of_the_shifts": "The blank only adds HfO₂ to HfO₂, which should shift nothing, yet its vacuum step lies 0.26 ± 0.05 V from that of the stack with no layer, for an unknown cause. So the zero of these shifts is unsure by about that much, and those from the blank were mostly more negative than the measured ones. This layer's mean shift is negative from the blank and positive from the stack with no layer, so the calculation doesn't show which way it moves a threshold.", "threshold_shift_of_all_cells_V": {"mean": -0.05, "standard_error": 0.074, "cells": 128, "mean_from_the_stack_with_no_layer": 0.215}, "r2SCAN": {"vacuum_step_hafnia_less_silica_eV": -1.772, "slab_gap_eV": 4.013, "highest_filled_state_shares": {"Si": 0.01, "O": 0.95, "Hf": 0.03, "Sc": 0.01, "Ge": 0.0}, "lowest_empty_state_shares": {"Si": 0.0, "O": 0.4, "Hf": 0.57, "Sc": 0.0, "Ge": 0.02}, "threshold_shift_V": -0.249, "largest_force_left_eV_per_angstrom": 1.438, "dopants": {"Ge": {"effective_coordination_number": 5.25, "oxygen_bond_angstrom": 1.873, "share_of_its_oxygens_on_Si": 0.09, "share_of_its_oxygens_on_Hf": 0.82}, "Sc": {"effective_coordination_number": 4.68, "oxygen_bond_angstrom": 2.067, "share_of_its_oxygens_on_Si": 0.41, "share_of_its_oxygens_on_Hf": 0.55}}, "Si_O_Si_bridges": 41, "oxygens_on_one_Si": 14, "O_O_bonds": 0}, "structure_from_the_learned_potentials": {"cell_angstrom": [10.5, 10.5, 29.0], "elements": "Si O Si O Si O Si Si O O O Si O Si O O O Si O O O O Si O Si O O O O Si O O O O O O Si Si Si Si Si O O O O O Si O O O O O O O O O Si O O O Si Si O O O Si O Si O O Si Si O O Hf Hf O O Hf O Hf O O O O Hf Hf O Hf O Hf O O Hf O O O O O Hf O Hf O O O O Hf O O O O Hf O O Hf O O Hf Hf O O Hf O Hf Hf O Hf O O O Hf O O O Hf O O O O O O Hf Hf O Sc Sc O Sc O O Sc O Ge O O O O Sc O O O Sc O Ge O", "tags": "010100001111110111111101100110010010111010000111100000100001010011010010121221122121122112221112211121211111221211112211122212121221221222121222111111111111111111111", "positions_angstrom": [[3.743, 9.258, 7.523], [4.101, 7.714, 14.897], [0.996, 9.025, 6.682], [2.633, 2.512, 10.387], [5.669, 6.847, 7.69], [3.729, 0.395, 7.737], [1.188, 6.043, 6.362], [9.689, 3.949, 6.131], [3.935, 5.176, 13.419], [0.347, 3.416, 12.408], [4.876, 1.64, 11.439], [8.703, 1.12, 9.594], [2.891, 6.303, 11.227], [10.467, 4.93, 11.881], [6.398, 7.084, 9.115], [6.515, 6.368, 16.665], [2.633, 1.249, 12.637], [0.706, 4.341, 19.048], [0.168, 4.765, 10.28], [8.7, 10.325, 10.562], [7.391, 8.148, 18.636], [0.418, 1.125, 11.415], [3.985, 4.706, 6.484], [7.016, 9.566, 12.545], [1.981, 1.222, 11.124], [5.349, 4.508, 5.558], [6.988, 3.467, 7.392], [8.876, 2.42, 10.612], [1.983, 8.29, 13.131], [10.188, 5.199, 8.797], [9.614, 4.097, 7.758], [0.689, 6.247, 12.476], [8.946, 6.193, 9.081], [3.477, 3.138, 6.722], [8.752, 2.579, 17.976], [4.702, 2.614, 8.804], [4.246, 0.986, 12.868], [7.434, 5.284, 12.529], [4.253, 2.819, 10.388], [4.295, 1.884, 7.419], [9.824, 2.18, 11.921], [2.595, 9.152, 6.374], [4.532, 5.652, 7.734], [8.241, 4.316, 5.426], [0.747, 9.041, 8.293], [4.557, 4.312, 10.967], [4.223, 5.664, 11.905], [8.192, 7.83, 10.95], [1.952, 7.827, 19.129], [8.18, 1.117, 6.387], [0.695, 7.567, 6.015], [9.844, 1.242, 8.397], [0.072, 10.287, 6.194], [0.232, 5.026, 5.545], [1.151, 8.054, 10.61], [2.716, 5.594, 5.959], [6.854, 4.629, 6.24], [5.634, 1.477, 6.607], [7.288, 1.22, 8.798], [5.015, 1.822, 14.033], [9.772, 1.103, 6.745], [8.414, 9.219, 11.775], [5.046, 8.304, 7.187], [3.22, 8.6, 8.916], [7.132, 5.459, 10.957], [7.68, 6.66, 9.993], [6.85, 6.189, 6.75], [1.792, 9.04, 9.533], [0.929, 5.877, 7.973], [10.278, 2.436, 5.947], [1.812, 7.299, 11.876], [7.044, 1.832, 7.302], [1.181, 8.83, 16.085], [3.123, 2.96, 21.562], [5.678, 8.281, 13.521], [1.874, 6.452, 23.148], [5.977, 4.706, 23.572], [4.959, 4.368, 16.1], [10.196, 5.568, 16.006], [0.728, 4.702, 23.574], [1.875, 2.954, 23.148], [3.16, 2.546, 17.564], [8.372, 2.953, 21.562], [9.194, 7.283, 15.312], [9.509, 1.033, 19.938], [9.786, 8.202, 22.044], [7.124, 2.954, 23.148], [9.01, 1.683, 13.189], [3.508, 2.978, 19.361], [0.73, 8.202, 23.568], [4.537, 8.206, 22.044], [5.651, 9.956, 21.758], [9.854, 4.837, 19.86], [0.062, 1.291, 18.249], [7.203, 5.054, 19.203], [0.73, 1.204, 23.571], [8.371, 6.457, 21.561], [6.887, 0.897, 19.484], [10.349, 1.683, 16.248], [3.302, 9.741, 19.237], [3.17, 4.707, 23.52], [8.54, 6.527, 19.413], [0.4, 6.45, 21.758], [2.593, 0.867, 15.246], [4.014, 1.092, 19.885], [9.65, 8.28, 19.947], [8.179, 9.913, 19.489], [3.783, 6.203, 17.871], [0.402, 2.954, 21.758], [3.121, 9.953, 21.56], [2.45, 3.615, 15.057], [9.787, 4.702, 22.045], [7.416, 2.41, 15.43], [6.648, 8.891, 15.252], [0.448, 8.547, 18.012], [2.046, 5.004, 19.639], [8.421, 1.208, 23.52], [1.873, 9.952, 23.145], [7.674, 7.918, 16.503], [5.593, 3.144, 18.628], [10.118, 3.774, 14.999], [9.787, 1.205, 22.044], [5.979, 1.204, 23.573], [7.123, 6.455, 23.147], [5.477, 5.151, 17.993], [3.172, 8.204, 23.518], [7.404, 2.788, 19.453], [3.171, 1.206, 23.513], [4.286, 8.055, 19.931], [8.418, 4.705, 23.516], [4.537, 4.705, 22.045], [4.433, 4.93, 19.919], [8.422, 8.205, 23.52], [8.371, 9.956, 21.563], [3.056, 9.392, 15.506], [5.651, 2.955, 21.759], [3.122, 6.455, 21.561], [5.98, 8.207, 23.571], [0.535, 4.612, 17.497], [0.398, 9.953, 21.758], [6.977, 6.32, 13.723], [4.539, 1.204, 22.042], [7.125, 9.954, 23.149], [5.65, 6.456, 21.757], [6.686, 4.795, 15.15], [0.23, 8.02, 14.132], [3.77, 9.627, 17.32], [3.248, 5.693, 15.145], [1.391, 10.322, 18.677], [6.873, 3.891, 13.186], [1.112, 2.333, 14.624], [4.404, 9.928, 13.324], [3.174, 6.498, 19.559], [2.228, 10.427, 10.233], [1.298, 6.301, 15.138], [1.11, 2.756, 19.199], [9.035, 5.168, 12.537], [3.871, 2.479, 15.766], [9.613, 8.992, 12.834], [9.371, 9.92, 17.805], [9.68, 6.9, 17.75], [7.07, 1.924, 13.587], [8.286, 4.629, 16.373], [8.95, 2.918, 16.152], [5.171, 6.983, 12.036]]}, "structure_after_r2SCAN": {"cell_angstrom": [10.5, 10.5, 29.0], "elements": "Si O Si O Si O Si Si O O O Si O Si O O O Si O O O O Si O Si O O O O Si O O O O O O Si Si Si Si Si O O O O O Si O O O O O O O O O Si O O O Si Si O O O Si O Si O O Si Si O O Hf Hf O O Hf O Hf O O O O Hf Hf O Hf O Hf O O Hf O O O O O Hf O Hf O O O O Hf O O O O Hf O O Hf O O Hf Hf O O Hf O Hf Hf O Hf O O O Hf O O O Hf O O O O O O Hf Hf O Sc Sc O Sc O O Sc O Ge O O O O Sc O O O Sc O Ge O", "tags": "010100001111110111111101100110010010111010000111100000100001010011010010121221122121122112221112211121211111221211112211122212121221221222121222111111111111111111111", "positions_angstrom": [[3.743, 9.258, 7.523], [4.082, 7.584, 14.546], [0.996, 9.025, 6.682], [2.558, 2.441, 10.25], [5.669, 6.847, 7.69], [3.729, 0.395, 7.737], [1.188, 6.043, 6.362], [9.689, 3.949, 6.131], [4.347, 4.804, 13.673], [0.455, 3.325, 12.294], [4.787, 1.466, 11.223], [8.701, 1.079, 9.557], [2.532, 5.743, 11.921], [10.419, 4.804, 11.825], [6.398, 7.084, 9.115], [6.156, 5.764, 16.299], [2.565, 1.099, 12.493], [0.462, 3.661, 18.704], [0.189, 4.717, 10.24], [8.735, 10.18, 10.364], [7.078, 7.425, 18.364], [0.336, 1.108, 11.214], [3.985, 4.706, 6.484], [7.042, 9.856, 12.428], [1.903, 1.171, 10.998], [5.349, 4.508, 5.558], [6.988, 3.467, 7.392], [8.77, 2.356, 10.607], [1.727, 8.102, 13.294], [10.188, 5.199, 8.797], [9.614, 4.097, 7.758], [0.188, 6.34, 12.362], [8.946, 6.193, 9.081], [3.477, 3.138, 6.722], [8.556, 2.0, 17.604], [4.702, 2.614, 8.804], [4.171, 0.664, 12.542], [7.366, 4.817, 12.316], [4.176, 2.714, 10.337], [4.295, 1.884, 7.419], [9.811, 2.169, 11.85], [2.595, 9.152, 6.374], [4.532, 5.652, 7.734], [8.241, 4.316, 5.426], [0.747, 9.041, 8.293], [4.437, 4.14, 11.049], [4.137, 5.35, 12.122], [7.967, 7.757, 11.05], [1.66, 7.039, 18.777], [8.18, 1.117, 6.387], [0.695, 7.567, 6.015], [9.844, 1.242, 8.397], [0.072, 10.287, 6.194], [0.232, 5.026, 5.545], [1.398, 7.842, 10.621], [2.716, 5.594, 5.959], [6.854, 4.629, 6.24], [5.634, 1.477, 6.607], [7.288, 1.22, 8.798], [4.956, 1.288, 13.821], [9.772, 1.103, 6.745], [8.342, 9.239, 11.655], [5.046, 8.304, 7.187], [3.22, 8.6, 8.916], [7.156, 5.246, 10.776], [7.644, 6.581, 9.988], [6.85, 6.189, 6.75], [1.795, 8.949, 9.533], [0.929, 5.877, 7.973], [10.278, 2.436, 5.947], [1.649, 7.104, 12.035], [7.044, 1.832, 7.302], [0.76, 8.237, 15.902], [2.844, 2.252, 21.213], [5.489, 8.06, 13.265], [1.595, 5.743, 22.8], [5.698, 3.998, 23.224], [4.775, 3.548, 15.937], [9.933, 4.968, 15.669], [0.448, 3.994, 23.226], [1.595, 2.246, 22.8], [2.877, 1.758, 17.271], [8.093, 2.245, 21.214], [8.929, 6.687, 14.965], [9.12, 0.404, 19.587], [9.507, 7.494, 21.696], [6.845, 2.246, 22.8], [9.135, 1.485, 13.109], [3.323, 2.268, 19.012], [0.451, 7.494, 23.22], [4.257, 7.498, 21.695], [5.372, 9.247, 21.41], [9.62, 4.169, 19.53], [-0.246, 0.586, 17.89], [7.013, 4.303, 18.817], [0.45, 0.496, 23.223], [8.092, 5.749, 21.213], [6.574, 0.191, 19.05], [10.15, 0.958, 15.917], [2.985, 9.04, 18.938], [2.891, 3.999, 23.172], [8.256, 5.819, 19.079], [0.121, 5.742, 21.41], [2.419, 0.211, 14.942], [3.753, 0.373, 19.566], [9.385, 7.576, 19.612], [7.833, 9.219, 19.148], [3.478, 5.416, 17.424], [0.123, 2.246, 21.409], [2.842, 9.245, 21.212], [2.376, 2.922, 14.799], [9.508, 3.994, 21.697], [7.323, 1.413, 15.145], [6.616, 8.454, 14.967], [0.112, 7.847, 17.803], [1.838, 4.231, 19.338], [8.142, 0.499, 23.171], [1.594, 9.244, 22.797], [7.411, 7.266, 16.197], [5.353, 2.44, 18.362], [10.076, 3.13, 14.862], [9.508, 0.496, 21.696], [5.7, 0.496, 23.225], [6.844, 5.747, 22.799], [5.281, 4.449, 17.666], [2.892, 7.496, 23.17], [7.234, 2.042, 19.097], [2.892, 0.498, 23.165], [3.992, 7.316, 19.563], [8.139, 3.997, 23.168], [4.257, 3.997, 21.696], [4.208, 4.308, 19.548], [8.143, 7.497, 23.172], [8.092, 9.248, 21.214], [2.639, 8.769, 15.245], [5.371, 2.246, 21.411], [2.842, 5.746, 21.213], [5.7, 7.499, 23.222], [0.36, 4.154, 17.207], [0.119, 9.245, 21.41], [6.792, 5.872, 13.42], [4.26, 0.496, 21.694], [6.846, 9.246, 22.801], [5.371, 5.748, 21.408], [6.147, 4.367, 14.643], [-0.213, 7.792, 14.01], [3.42, 8.976, 17.058], [2.921, 4.805, 15.248], [1.054, 9.606, 18.456], [6.802, 3.386, 12.874], [0.937, 1.66, 14.39], [4.335, 9.565, 12.564], [2.92, 5.753, 19.169], [2.182, 10.328, 10.222], [1.152, 5.611, 14.915], [0.759, 2.066, 18.798], [8.954, 4.634, 12.433], [3.78, 1.721, 15.536], [9.517, 8.996, 12.729], [9.025, 9.229, 17.498], [9.286, 6.249, 17.377], [7.071, 1.283, 13.254], [7.971, 3.98, 15.754], [8.713, 2.275, 15.748], [4.908, 6.749, 11.844]]}, "run_times": ["melt and quench of 2 cells with the learned potential PET-MAD, 64 runs (165 atoms): 1,991 to 5,880 s each on 4 vCPUs (AMD EPYC, Intel Xeon).", "r²SCAN relaxation, 128 runs (165 atoms): 129 to 1,307 s each on 16 vCPUs (AMD EPYC, Intel Xeon).", "HSE06 single point, 4 runs (165 atoms): 437 to 1,139 s each on 16 vCPUs (AMD EPYC, Intel Xeon)."]}